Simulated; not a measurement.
{"material": "amorphous Si₂Y₂O₇ on monolayer WSe₂", "family": "amorphous insulators on monolayer channels", "design": {"channel": "WSe2", "host": "Y", "guest": "Si", "share": 0.5, "nitrogen": 0}, "what": "one cell of amorphous Si₂Y₂O₇", "formula": "Y20O70Si20", "method": "Quenched from the melt with the learned potential PET-MAD, which also gave the vibrations, and relaxed with its cell in r²SCAN (our DFT code). The gap with vibrations is from one snapshot, so its difference from the gap at rest is noisy. A gap is at Γ. It passes over one filled level for every 20 anions, and up to as many empty ones that are spread over fewer than ten atoms. The optical permittivity is from r²SCAN in VASP.", "check_against_measurements": {"summary": "This method failed its check, against 20 barriers for holes by photoemission on MoS₂ and WS₂ of one or more layers. A change of insulator was 1.31 eV off (root mean square), where 0.5 was allowed and predicting no change gives 1.28. The values were 1.0 eV off, and the worst, one each of TiO₂ and ZnO, 2.5 eV. Three changes of channel on silica were 0.95 eV off, against 0.57. Six conduction edges by internal photoemission were from 0.4 eV too low to 1.4 eV too high. These figures are from before hydrogen was tethered to the anions in the melt. The channel's gap, which the barrier for electrons subtracts, is unchecked, as are the density, the permittivity and the bonds.", "properties": {}}, "caveats": ["By our own rule, a cell is partly crystallised if its cations' strongest Bragg peak is over half a perfect crystal's. Glassy ones have 0.15 to 0.4 of it, and some lie between.", "The hybrid's gaps of these glasses can miss those of real films by about 2 eV either way. Silica's is 9.9 eV against a measured 8.9 (Afanas'ev and Stesmans, 2000)."], "quench_ps": 13.8, "partly_crystallised": false, "density_g_cm3": 3.836, "optical_permittivity_zz": 3.024, "gap_ev": {"r2scan": 4.774, "hse06": 5.856, "dielectric_dependent_pbe0": 7.377, "dielectric_dependent_pbe0_with_vibrations": 6.958}, "cations": {"Si": {"anions_around": 4.0, "median_bond_angstrom": 1.632}, "Y": {"anions_around": 6.65, "median_bond_angstrom": 2.306}}, "largest_force_left_ev_angstrom": 0.033, "structure_from_learned_potential": {"lattice_angstrom": [[11.533, 0.0, 0.0], [0.0, 11.533, 0.0], [0.0, 0.0, 11.533]], "sites_fractional": [["O", 0.9383, 0.2305, 0.582], ["Si", 0.0643, 0.0047, 0.3179], ["O", 0.7434, 0.0084, 0.1354], ["O", 0.4577, 0.8376, 0.7963], ["Si", 0.2401, 0.2086, 0.7763], ["O", 0.6992, 0.4713, 0.8098], ["Si", 0.4287, 0.3964, 0.3769], ["O", 0.9044, 0.4342, 0.1151], ["O", 0.2629, 0.4527, 0.0236], ["Y", 0.8765, 0.4609, 0.9031], ["O", 0.3753, 0.6534, 0.9928], ["Y", 0.3774, 0.4747, 0.6666], ["O", 0.8047, 0.0827, 0.9209], ["Y", 0.2671, 0.8934, 0.8032], ["O", 0.8802, 0.8979, 0.4946], ["O", 0.6167, 0.8241, 0.9777], ["O", 0.551, 0.0333, 0.5817], ["Y", 0.6149, 0.4293, 0.9832], ["Si", 0.9787, 0.1956, 0.7091], ["O", 0.6135, 0.3646, 0.1555], ["O", 0.1547, 0.7726, 0.911], ["Si", 0.2049, 0.6249, 0.5484], ["Si", 0.6212, 0.8214, 0.4163], ["O", 0.7203, 0.6873, 0.7429], ["Y", 0.3598, 0.1021, 0.2786], ["O", 0.1183, 0.221, 0.6996], ["O", 0.9208, 0.2627, 0.8194], ["O", 0.0692, 0.443, 0.9064], ["Si", 0.267, 0.9608, 0.4788], ["Y", 0.7609, 0.9817, 0.6291], ["O", 0.7734, 0.3154, 0.3296], ["O", 0.9428, 0.654, 0.9406], ["Y", 0.037, 0.7722, 0.0699], ["O", 0.7021, 0.7743, 0.3116], ["O", 0.7431, 0.5261, 0.2583], ["Y", 0.3383, 0.7226, 0.3374], ["O", 0.165, 0.6888, 0.43], ["Y", 0.7939, 0.7738, 0.8883], ["O", 0.1708, 0.049, 0.2307], ["Y", 0.0309, 0.8249, 0.568], ["O", 0.7465, 0.5662, 0.0304], ["Si", 0.413, 0.0119, 0.0376], ["Y", 0.4159, 0.1681, 0.5907], ["O", 0.5699, 0.4121, 0.3713], ["O", 0.7322, 0.1884, 0.7216], ["O", 0.9269, 0.85, 0.765], ["O", 0.3236, 0.1152, 0.06], ["Y", 0.0879, 0.6237, 0.8176], ["Y", 0.9394, 0.2674, 0.2287], ["O", 0.3013, 0.0853, 0.7668], ["O", 0.5024, 0.7497, 0.4244], ["O", 0.2002, 0.2508, 0.9059], ["O", 0.725, 0.1199, 0.4809], ["Si", 0.6747, 0.5625, 0.7072], ["O", 0.5005, 0.0166, 0.9273], ["O", 0.1257, 0.9502, 0.4435], ["O", 0.5397, 0.5746, 0.6684], ["O", 0.4529, 0.4575, 0.8942], ["O", 0.7472, 0.5082, 0.5925], ["O", 0.0852, 0.0042, 0.9009], ["O", 0.4445, 0.7647, 0.1774], ["O", 0.407, 0.3574, 0.5114], ["O", 0.0057, 0.8881, 0.2589], ["Si", 0.8295, 0.5503, 0.1472], ["O", 0.3339, 0.9202, 0.3619], ["O", 0.945, 0.1195, 0.0956], ["Si", 0.1562, 0.3658, 0.9775], ["Y", 0.1327, 0.1087, 0.0498], ["Si", 0.3421, 0.758, 0.0822], ["O", 0.9282, 0.4328, 0.5048], ["O", 0.4805, 0.0069, 0.1596], ["O", 0.6618, 0.8262, 0.5487], ["O", 0.9915, 0.121, 0.3431], ["O", 0.1181, 0.3037, 0.0982], ["O", 0.9387, 0.5338, 0.7166], ["Si", 0.8899, 0.5429, 0.5844], ["Y", 0.8835, 0.7658, 0.3525], ["Si", 0.0157, 0.9568, 0.7888], ["Y", 0.7736, 0.3004, 0.5266], ["O", 0.1177, 0.9342, 0.6956], ["O", 0.6745, 0.921, 0.7889], ["O", 0.899, 0.8971, 0.0145], ["O", 0.9105, 0.6619, 0.1837], ["O", 0.6004, 0.955, 0.3663], ["O", 0.5029, 0.1583, 0.4034], ["O", 0.7442, 0.3006, 0.941], ["O", 0.0872, 0.3596, 0.3252], ["O", 0.9405, 0.0617, 0.7256], ["Si", 0.7858, 0.2032, 0.8504], ["Si", 0.8468, 0.0274, 0.0466], ["Si", 0.3435, 0.5333, 0.9297], ["Y", 0.4886, 0.7639, 0.6207], ["O", 0.359, 0.5158, 0.3349], ["O", 0.1421, 0.6934, 0.6537], ["O", 0.3304, 0.2958, 0.7173], ["O", 0.27, 0.551, 0.8132], ["O", 0.2826, 0.103, 0.4819], ["O", 0.3576, 0.3048, 0.2893], ["Si", 0.5979, 0.0692, 0.4517], ["Si", 0.5631, 0.9, 0.8694], ["O", 0.3375, 0.888, 0.0146], ["O", 0.3449, 0.6403, 0.5645], ["Si", 0.6738, 0.4016, 0.2736], ["Y", 0.6178, 0.8776, 0.1637], ["Y", 0.0874, 0.3353, 0.5063], ["Y", 0.2243, 0.4251, 0.2271], ["O", 0.9185, 0.6618, 0.5166], ["O", 0.3164, 0.8898, 0.5895], ["O", 0.1875, 0.485, 0.5666], ["O", 0.2247, 0.7257, 0.1548]]}, "structure_after_r2scan": {"lattice_angstrom": [[11.876, -0.136, -0.243], [-0.136, 11.132, 0.034], [-0.243, 0.034, 11.335]], "sites_fractional": [["O", 0.9135, 0.249, 0.6012], ["Si", 0.0753, 0.0247, 0.3304], ["O", 0.7854, 0.9577, 0.1789], ["O", 0.4524, 0.8349, 0.8127], ["Si", 0.2313, 0.2164, 0.7751], ["O", 0.6734, 0.4309, 0.7707], ["Si", 0.4494, 0.3962, 0.3805], ["O", 0.9057, 0.4461, 0.1041], ["O", 0.2583, 0.4688, 0.0189], ["Y", 0.8698, 0.4694, 0.8777], ["O", 0.3809, 0.6637, 0.9881], ["Y", 0.3831, 0.486, 0.6646], ["O", 0.7931, 0.0747, 0.9669], ["Y", 0.2688, 0.8952, 0.8099], ["O", 0.8713, 0.9197, 0.4871], ["O", 0.6193, 0.8221, 0.9933], ["O", 0.5372, 0.0113, 0.591], ["Y", 0.6097, 0.4276, 0.9589], ["Si", 0.9686, 0.2005, 0.7214], ["O", 0.5939, 0.356, 0.1327], ["O", 0.1558, 0.7665, 0.9054], ["Si", 0.2014, 0.599, 0.5204], ["Si", 0.628, 0.8086, 0.4298], ["O", 0.7525, 0.6437, 0.7653], ["Y", 0.3615, 0.11, 0.2844], ["O", 0.1055, 0.223, 0.7032], ["O", 0.9191, 0.2509, 0.8433], ["O", 0.064, 0.448, 0.8915], ["Si", 0.2655, 0.9658, 0.4914], ["Y", 0.7628, 0.9848, 0.6471], ["O", 0.7717, 0.3004, 0.2961], ["O", 0.9507, 0.6492, 0.9288], ["Y", 0.0479, 0.7594, 0.0602], ["O", 0.6909, 0.7586, 0.3185], ["O", 0.7344, 0.5195, 0.2321], ["Y", 0.3484, 0.7209, 0.3446], ["O", 0.186, 0.6155, 0.3776], ["Y", 0.7922, 0.7657, 0.9024], ["O", 0.1773, 0.0732, 0.246], ["Y", 0.0058, 0.8293, 0.5682], ["O", 0.7459, 0.5713, 0.006], ["Si", 0.4185, 0.0231, 0.0432], ["Y", 0.4185, 0.1738, 0.6036], ["O", 0.588, 0.391, 0.3621], ["O", 0.7295, 0.152, 0.7547], ["O", 0.921, 0.844, 0.7666], ["O", 0.3282, 0.1241, 0.065], ["Y", 0.0858, 0.6244, 0.7913], ["Y", 0.9502, 0.288, 0.2175], ["O", 0.2925, 0.0905, 0.777], ["O", 0.5056, 0.7489, 0.439], ["O", 0.1998, 0.261, 0.907], ["O", 0.7082, 0.1237, 0.5037], ["Si", 0.6734, 0.5516, 0.6903], ["O", 0.5075, 0.0219, 0.9364], ["O", 0.1282, 0.9506, 0.4547], ["O", 0.5465, 0.5983, 0.662], ["O", 0.4425, 0.4663, 0.8813], ["O", 0.7427, 0.5143, 0.5681], ["O", 0.0871, 0.0022, 0.9113], ["O", 0.4456, 0.769, 0.1842], ["O", 0.4427, 0.3645, 0.522], ["O", 0.017, 0.9108, 0.2599], ["Si", 0.8243, 0.5566, 0.1316], ["O", 0.3306, 0.9223, 0.3765], ["O", 0.9588, 0.1138, 0.1158], ["Si", 0.1515, 0.3791, 0.9741], ["Y", 0.1402, 0.1181, 0.0567], ["Si", 0.3449, 0.7604, 0.0845], ["O", 0.9155, 0.4341, 0.4705], ["O", 0.4883, 0.0191, 0.1682], ["O", 0.6725, 0.8177, 0.5642], ["O", 0.0126, 0.1447, 0.3721], ["O", 0.1141, 0.317, 0.0961], ["O", 0.9386, 0.5296, 0.6869], ["Si", 0.8832, 0.5474, 0.5534], ["Y", 0.8683, 0.8129, 0.322], ["Si", 0.0172, 0.949, 0.7972], ["Y", 0.7612, 0.3132, 0.4932], ["O", 0.1123, 0.9182, 0.7052], ["O", 0.6646, 0.8997, 0.7934], ["O", 0.9147, 0.8901, 0.0155], ["O", 0.8938, 0.6789, 0.1697], ["O", 0.6069, 0.949, 0.3771], ["O", 0.499, 0.1538, 0.4171], ["O", 0.75, 0.3064, 0.9495], ["O", 0.0902, 0.3716, 0.3215], ["O", 0.9436, 0.0572, 0.7306], ["Si", 0.7867, 0.1907, 0.8782], ["Si", 0.8649, 0.0096, 0.0758], ["Si", 0.3385, 0.5429, 0.922], ["Y", 0.4886, 0.7935, 0.628], ["O", 0.3969, 0.5234, 0.3355], ["O", 0.1206, 0.6764, 0.6009], ["O", 0.3199, 0.3025, 0.711], ["O", 0.266, 0.5656, 0.8012], ["O", 0.2819, 0.1128, 0.4936], ["O", 0.3586, 0.31, 0.3017], ["Si", 0.5888, 0.0602, 0.467], ["Si", 0.562, 0.8964, 0.8824], ["O", 0.3388, 0.8965, 0.0201], ["O", 0.332, 0.6466, 0.5545], ["Si", 0.67, 0.3885, 0.2466], ["Y", 0.6119, 0.877, 0.1776], ["Y", 0.0689, 0.3154, 0.4978], ["Y", 0.2289, 0.4551, 0.2488], ["O", 0.904, 0.6737, 0.4864], ["O", 0.3148, 0.8977, 0.6078], ["O", 0.196, 0.4575, 0.5581], ["O", 0.2321, 0.719, 0.1517]]}, "run_times": ["r²SCAN and HSE06 on the channel in our DFT code, 2 runs (3 to 12 atoms): 24 to 45 s each on 16 vCPUs (AMD EPYC, Intel Xeon).", "melt, quench and vibrations of the glass with PET-MAD, 6 runs (110 atoms): 1,613 to 2,934 s each on 4 vCPUs (AMD EPYC).", "r²SCAN relaxation of the glass in our DFT code, 6 runs (110 atoms): 93 to 789 s each on 16 vCPUs (AMD EPYC, Intel Xeon).", "levels of the glass in our DFT code, once with HSE06 and twice with dielectric-dependent PBE0, 6 runs (110 atoms): 239 to 396 s each on 16 vCPUs (AMD EPYC, Intel Xeon).", "melt and quench of the film with PET-MAD, 16 runs (144 atoms): 1,553 to 2,821 s each on 4 vCPUs (AMD EPYC).", "relaxation of the sheet on the film with PET-MAD and D3, 16 runs (180 atoms): 412 to 850 s each on 4 vCPUs (AMD EPYC).", "r²SCAN+rVV10 relaxation of the stack in our DFT code, 16 runs (180 atoms): 55 to 160 s each on 16 vCPUs (AMD EPYC, Intel Xeon)."]}